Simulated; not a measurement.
{"formula": "Mg5Te4S", "space_group": "P3m1", "property": "infrared spectrum", "method": {"name": "r²SCAN+rVV10, from the harmonic vibrations at Γ and the Born charges, with the response to a field in r²SCAN", "program": "dft", "known_error": "In our tests of r²SCAN on 200 measured infrared and Raman lines of 41 crystals, half of the frequencies were within 1.6% and nine in ten within 7%, soft ones worst, but no intensity was compared with a measurement."}, "notes": ["By symmetry, the optical modes are 19A1 + 19E, seen in both Raman and infrared spectra.", "Only a few kinds of bond are examined in naming a mode's motion, so it may also stretch others.", "The lines are at their harmonic, transverse frequencies. Stability away from Γ wasn't calculated. Intensities are areas, averaged over directions and for a mole of the formula as it's written. A relative one has the largest as 100. Brackets give the direction of the field that is absorbed. Only the main shares of the kinetic energy are given.", "The values leave out spin–orbit coupling.", "The remaining notes are on the crystal's structure and ground state.", "The gap in r²SCAN+rVV10 is typically 20 to 30% too narrow, by our tests.", "With spin–orbit coupling a gap in r²SCAN+rVV10 is usually too narrow, so it needn't be nearer the real one than the gap without."], "caution": "Some of these results are doubtful; see the notes after them.", "structure": {"cell": {"a": 4.452, "c": 36.175}, "sites": [["Mg", "1a", 0, 0, 0], ["Mg", "1a", 0, 0, 0.1863], ["Mg", "1a", 0, 0, 0.3727], ["Mg", "1a", 0, 0, 0.5818], ["Mg", "1a", 0, 0, 0.791], ["Mg", "1b", "1/3", "2/3", 0.0814], ["Mg", "1b", "1/3", "2/3", 0.2677], ["Mg", "1b", "1/3", "2/3", 0.4772], ["Mg", "1b", "1/3", "2/3", 0.6864], ["Mg", "1b", "1/3", "2/3", 0.8956], ["Te", "1a", 0, 0, 0.1091], ["Te", "1a", 0, 0, 0.2955], ["Te", "1a", 0, 0, 0.5046], ["Te", "1a", 0, 0, 0.7137], ["Te", "1a", 0, 0, 0.9228], ["Te", "1b", "1/3", "2/3", 0.4], ["Te", "1b", "1/3", "2/3", 0.6092], ["Te", "1b", "1/3", "2/3", 0.8183], ["S", "1b", "1/3", "2/3", 0.0144], ["S", "1b", "1/3", "2/3", 0.2007]], "relaxed_in": "r²SCAN+rVV10", "starting_structure": "a calculated one from the Alexandria database"}, "values": {"infrared_active_lines": 38, "strongest_line_cm-1": 255, "its_intensity_km_per_mol": 1231, "total_intensity_km_per_mol": 2985, "highest_polar_longitudinal_frequency_cm-1": 389, "lines": [{"frequency_cm-1": 16, "symmetry": "E (⊥ c)", "relative_intensity": 0, "raman_active": true, "kinetic_energy": "Te 75%, Mg 19%"}, {"frequency_cm-1": 16, "symmetry": "E (⊥ c)", "relative_intensity": 0, "raman_active": true, "kinetic_energy": "Te 82%, Mg 17%"}, {"frequency_cm-1": 28, "symmetry": "E (⊥ c)", "relative_intensity": 0, "raman_active": true, "kinetic_energy": "Te 79%, Mg 17%"}, {"frequency_cm-1": 28, "symmetry": "E (⊥ c)", "relative_intensity": 0, "raman_active": true, "kinetic_energy": "Te 82%, Mg 16%"}, {"frequency_cm-1": 34, "symmetry": "E (⊥ c)", "relative_intensity": 0, "raman_active": true, "kinetic_energy": "Te 82%, Mg 16%"}, {"frequency_cm-1": 35, "symmetry": "E (⊥ c)", "relative_intensity": 0, "raman_active": true, "kinetic_energy": "Te 84%, Mg 16%"}, {"frequency_cm-1": 37, "symmetry": "E (⊥ c)", "relative_intensity": 0, "raman_active": true, "kinetic_energy": "Te 84%, Mg 16%"}, {"frequency_cm-1": 39, "symmetry": "A1 (∥ c)", "relative_intensity": 0, "raman_active": true, "kinetic_energy": "Te 81%, Mg 16%"}, {"frequency_cm-1": 41, "symmetry": "A1 (∥ c)", "relative_intensity": 0, "raman_active": true, "kinetic_energy": "Te 74%, Mg 19%"}, {"frequency_cm-1": 69, "symmetry": "E (⊥ c)", "relative_intensity": 0, "raman_active": true, "kinetic_energy": "S 44%, Mg 42%"}, {"frequency_cm-1": 70, "symmetry": "E (⊥ c)", "relative_intensity": 0, "raman_active": true, "kinetic_energy": "S 42%, Mg 41%, Te 17%"}, {"frequency_cm-1": 73, "symmetry": "A1 (∥ c)", "relative_intensity": 0, "raman_active": true, "kinetic_energy": "Te 86%"}, {"frequency_cm-1": 78, "symmetry": "A1 (∥ c)", "relative_intensity": 0, "raman_active": true, "kinetic_energy": "Te 82%"}, {"frequency_cm-1": 100, "symmetry": "A1 (∥ c)", "relative_intensity": 0, "raman_active": true, "kinetic_energy": "Te 91%"}, {"frequency_cm-1": 111, "symmetry": "A1 (∥ c)", "relative_intensity": 0, "raman_active": true, "kinetic_energy": "Te 91%"}, {"frequency_cm-1": 121, "symmetry": "A1 (∥ c)", "relative_intensity": 0, "raman_active": true, "kinetic_energy": "Te 97%"}, {"frequency_cm-1": 161, "symmetry": "A1 (∥ c)", "relative_intensity": 0, "raman_active": true, "kinetic_energy": "S 48%, Mg 35%, Te 18%"}, {"frequency_cm-1": 175, "symmetry": "A1 (∥ c)", "relative_intensity": 0, "raman_active": true, "kinetic_energy": "S 42%, Te 31%, Mg 27%"}, {"frequency_cm-1": 226, "symmetry": "E (⊥ c)", "relative_intensity": 0, "raman_active": true, "kinetic_energy": "Mg 54%, S 45%", "motion": "stretches Mg–S"}, {"frequency_cm-1": 226, "symmetry": "E (⊥ c)", "relative_intensity": 33, "raman_active": true, "kinetic_energy": "Mg 54%, S 45%", "motion": "stretches Mg–S"}, {"frequency_cm-1": 241, "symmetry": "A1 (∥ c)", "relative_intensity": 67, "raman_active": true, "kinetic_energy": "Mg 85%"}, {"frequency_cm-1": 251, "symmetry": "E (⊥ c)", "relative_intensity": 0, "raman_active": true, "kinetic_energy": "Mg 84%, Te 16%"}, {"frequency_cm-1": 251, "symmetry": "E (⊥ c)", "relative_intensity": 0, "raman_active": true, "kinetic_energy": "Mg 84%, Te 16%"}, {"frequency_cm-1": 252, "symmetry": "E (⊥ c)", "relative_intensity": 0, "raman_active": true, "kinetic_energy": "Mg 84%, Te 15%"}, {"frequency_cm-1": 253, "symmetry": "E (⊥ c)", "relative_intensity": 0, "raman_active": true, "kinetic_energy": "Mg 84%, Te 15%"}, {"frequency_cm-1": 254, "symmetry": "E (⊥ c)", "relative_intensity": 0, "raman_active": true, "kinetic_energy": "Mg 84%, Te 15%"}, {"frequency_cm-1": 254, "symmetry": "E (⊥ c)", "relative_intensity": 17, "raman_active": true, "kinetic_energy": "Mg 84%, Te 15%"}, {"frequency_cm-1": 254, "symmetry": "E (⊥ c)", "relative_intensity": 0, "raman_active": true, "kinetic_energy": "Mg 84%"}, {"frequency_cm-1": 255, "symmetry": "E (⊥ c)", "relative_intensity": 100, "raman_active": true, "kinetic_energy": "Mg 84%, Te 16%"}, {"frequency_cm-1": 275, "symmetry": "A1 (∥ c)", "relative_intensity": 1, "raman_active": true, "kinetic_energy": "Mg 95%"}, {"frequency_cm-1": 278, "symmetry": "A1 (∥ c)", "relative_intensity": 0, "raman_active": true, "kinetic_energy": "Mg 97%"}, {"frequency_cm-1": 281, "symmetry": "A1 (∥ c)", "relative_intensity": 4, "raman_active": true, "kinetic_energy": "Mg 89%"}, {"frequency_cm-1": 283, "symmetry": "A1 (∥ c)", "relative_intensity": 0, "raman_active": true, "kinetic_energy": "Mg 93%"}, {"frequency_cm-1": 287, "symmetry": "A1 (∥ c)", "relative_intensity": 0, "raman_active": true, "kinetic_energy": "Mg 90%"}, {"frequency_cm-1": 292, "symmetry": "A1 (∥ c)", "relative_intensity": 0, "raman_active": true, "kinetic_energy": "Mg 87%"}, {"frequency_cm-1": 295, "symmetry": "A1 (∥ c)", "relative_intensity": 0, "raman_active": true, "kinetic_energy": "Mg 86%"}, {"frequency_cm-1": 375, "symmetry": "A1 (∥ c)", "relative_intensity": 18, "raman_active": true, "kinetic_energy": "Mg 60%, S 39%", "motion": "stretches Mg–S"}, {"frequency_cm-1": 388, "symmetry": "A1 (∥ c)", "relative_intensity": 0, "raman_active": true, "kinetic_energy": "Mg 58%, S 42%", "motion": "stretches Mg–S"}]}, "ground_state": {"method": "r²SCAN+rVV10", "program": "dft", "energy_above_hull_meV_per_atom": 50, "magnetic_order": "none"}, "notes_on_the_results": {"notes": ["The Born charges, as means over directions and each element's atoms, are 1.92 for Mg, −1.86 for Te and −2.17 for S. A line's dipole needn't follow from the mean Born charges, since their principal values run from 1.78 to 2.58 for Mg.", "The lowest vibration at Γ, at 16 cm⁻¹, is too near zero to tell whether the crystal would distort."]}, "run_times": {"this_property": ["r²SCAN+rVV10 finite-difference Γ-point phonons with their ground state (20 atoms, 36 k-points): 3.6 min on 16 vCPUs (AMD EPYC).", "r²SCAN DFPT permittivity and Born charges with their ground state (20 atoms, 36 k-points, further k-points of its own for the field's response): 85 s on 16 vCPUs (AMD EPYC).", "Together these used 80 vCPU-minutes."]}}